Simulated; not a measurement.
{"formula": "Sr3TiGe2O9", "space_group": "P-3m1", "property": "electric field gradients and quadrupole couplings", "method": {"name": "r²SCAN", "program": "dft", "known_error": "In our tests on 74 crystals, 83 quadrupole couplings of various elements lay typically 10% from the measured ones, and within 25% four times in five, though small ones can be far off."}, "notes": ["The gradients are for atoms at rest. Vzz is the tensor's principal value of largest size. A coupling is the size of eQVzz/h, for the isotope's tabulated quadrupole moment Q (Stone, IAEA, INDC(NDS)-0833, 2021). A site's number counts its element's sites in the structure's order.", "The remaining notes are on the crystal's structure and ground state.", "In a wide-gap oxide of Ti, V, Nb, Ta, Mo or W, the gap in r²SCAN is typically 0 to 15% below the measured edge of absorption, by our tests."], "values": {"sites": {"Sr1": {"Vzz_1e21_V_per_m2": 0.38, "asymmetry": 0.0, "isotope": "87Sr", "quadrupole_coupling_size_MHz": 2.78, "highest_NQR_line_MHz": 0.464}, "Sr2": {"Vzz_1e21_V_per_m2": -0.141, "asymmetry": 0.0, "isotope": "87Sr", "quadrupole_coupling_size_MHz": 1.04, "highest_NQR_line_MHz": 0.173}, "Ti": {"Vzz_1e21_V_per_m2": -0.03, "asymmetry": 0.0, "Vzz_axis": "along c", "isotope": "49Ti", "quadrupole_coupling_size_MHz": 0.177, "highest_NQR_line_MHz": 0.038}, "Ge": {"Vzz_1e21_V_per_m2": 0.21, "asymmetry": 0.0, "isotope": "73Ge", "quadrupole_coupling_size_MHz": 0.989, "highest_NQR_line_MHz": 0.165}, "O1": {"Vzz_1e21_V_per_m2": 12.5, "asymmetry": 0.01, "isotope": "17O", "quadrupole_coupling_size_MHz": 7.77, "highest_NQR_line_MHz": 2.33}, "O2": {"Vzz_1e21_V_per_m2": 7.58, "asymmetry": 0.0, "isotope": "17O", "quadrupole_coupling_size_MHz": 4.69, "highest_NQR_line_MHz": 1.41}}}, "structure": {"cell": {"a": 5.425, "c": 6.646}, "sites": [["Sr", "1a", 0, 0, 0], ["Sr", "2d", "1/3", "2/3", 0.3303], ["Ti", "1b", 0, 0, 0.5], ["Ge", "2d", "1/3", "2/3", 0.8346], ["O", "3e", 0.5, 0, 0], ["O", "6i", 0.1695, 0.8305, 0.6703]], "relaxed_in": "r²SCAN", "starting_structure": "a calculated one from the Alexandria database"}, "ground_state": {"method": "r²SCAN", "program": "dft", "energy_above_hull_meV_per_atom": 31, "magnetic_order": "none"}, "run_times": {"this_property": ["r²SCAN single point with electric field gradients (15 atoms, 288 k-points): 9 s on 4 vCPUs (AMD EPYC)."]}}